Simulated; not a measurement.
{"formula": "Pt8Cu2Al", "space_group": "C2/m", "property": "optical response and colour of a metal", "method": {"name": "r²SCAN", "program": "dft", "known_error": "In our tests on 21 metals, its reflectance near 633 nm missed the measured one by 4 percentage points in the median, but by 19 to 28 in copper, TiN and AuAl₂, and in an earlier test by 38 in VN."}, "notes": ["The spectrum is that of independent particles, without local fields or spin–orbit coupling. The free electrons' damping isn't calculated, but taken as 0.1 eV. The transitions between bands are smeared by 0.1 eV, and their lifetimes, which would smooth peaks and dips, are left out.", "A reflectance is a flat surface's at normal incidence, and the colour is that of its mirror reflection in daylight. They and ε are means over polarisations. The film is free-standing and has that mean ε, and the sunlight is AM1.5G. The sphere is far smaller than the wavelength, and a value for a range is a mean over photon energy.", "The lowest plasmon is taken as the first energy at which ε₁ rises through zero with an ε₂ under 2, or under 5 if that zero is sharp."], "structure": {"cell": {"a": 13.851, "b": 3.909, "c": 6.128, "beta": 105.8}, "sites": [["Pt", "4i", 0.0948, 0, 0.4461], ["Pt", "4i", 0.1805, 0, 0.9164], ["Pt", "4i", 0.3627, 0, 0.8134], ["Pt", "4i", 0.4524, 0, 0.2737], ["Cu", "4i", 0.2736, 0, 0.3656], ["Al", "2a", 0, 0, 0]], "relaxed_in": "r²SCAN", "starting_structure": "a calculated one from the Alexandria database"}, "values": {"unscreened_plasma_energy_of_free_electrons_eV": 3.27, "least_unscreened_plasma_energy_over_polarisations_eV": 3.21, "polarisation_of_plasmon_and_onset": "none, as they are those of the mean ε", "lowest_plasmon_eV": null, "interband_onset_eV": null, "reflectance_percent": {"450 nm": 64, "550 nm": 69, "633 nm": 70, "650 nm": 70}, "permittivity_at_633_nm": {"ε1": -15, "ε2": 30}, "interband_ε2": {"0.5 eV": 117, "0.75 eV": 83, "1 eV": 64, "1.25 eV": 53, "1.5 eV": 48, "2 eV": 29, "3 eV": 13, "5 eV": 5.2}, "plasmonic_quality_−ε1/ε2_at_633_nm": 0.5, "colour_CIELAB": {"L*": 86, "a*": 0, "b*": 4, "C*": 4}, "sunlight_absorbed_by_an_opaque_piece_percent": 30, "daylight_through_a_10_nm_film_percent": 16, "width_of_hyperbolic_range_eV": 0.0, "absorption_of_a_small_sphere_in_water_um2_per_um3": {"400 to 700 nm": 13, "700 to 1350 nm": 2.8}, "mean_interband_ε2_from_800_to_2500_nm": 68}, "ground_state": {"method": "r²SCAN", "program": "dft", "energy_above_hull_meV_per_atom": 46, "magnetic_order": "none"}, "notes_on_the_results": {"notes": ["The free electrons' plasma energy is 3.27 eV (3.3 at 32° from c, 3.3 along b and 3.2 at 16° from a). The mean ε₁ first rises through zero at 5.69 eV, but with an ε₂ of 4.5 that is too damped to count as a plasmon. With such a loss a zero counts only if its width is under a fifth of its energy, and this one's width is 5.05 eV. The mean ε has no plasmon up to 24 eV.", "The mean ε₂ of the transitions between bands is already over 1 at 0.3 eV, the lowest energy that is looked at, so no onset is given.", "At 633 nm, depending on the polarisation, the reflectance runs from 69 to 72%, a contrast of 3 points.", "The absorption of a small sphere of it in water has no strong, clear peak between 0.5 and 5 eV, but rises to 92 μm² per μm³ by 5 eV. The sphere's plasmon needs ε₁ near −3.5 and a small ε₂.", "From 1.15 eV to 1.42 eV, ε₁ is negative for one polarisation and positive for another, and that is the widest of several such stretches. But to count as hyperbolic it has to be larger in size than ε₂ in both, and no such range is 0.05 eV wide. Within that stretch it comes nearest at 1.28 eV, where ε is −19 + 52i at 36° from a and 2.9 + 47i at 20° from c."]}, "run_times": {"this_property": ["r²SCAN single point with independent-particle optics (11 atoms, 432 k-points, 184 bands, k·p interpolation between the k-points): 3.6 min on 16 vCPUs (Intel Xeon)."]}}